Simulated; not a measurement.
{"formula": "Hf6RuAs2", "space_group": "P-62m", "property": "plasma frequency and Fermi velocity", "method": {"name": "r²SCAN", "program": "The DFT code and BoltzTraP2 26.3.1", "known_error": "In our tests on 28 metals, its plasma frequencies missed the measured ones by 13% in the median and were mostly too high, most of all in the magnets Fe and FeSn, at 1.7 and 2.6 times the measured."}, "notes": ["BoltzTraP2 interpolated the bands from 684 irreducible k-points. The sums over the Fermi surface are at 300 K, without spin–orbit coupling. The plasma frequency is Drude's, unscreened. All electrons are taken to have one mean free path λ, which isn't calculated. Correlations that make electrons heavier are left out."], "structure": {"cell": {"a": 7.52, "c": 3.532}, "sites": [["Hf", "3f", 0.4101, 0, 0], ["Hf", "3g", 0.7443, 0, 0.5], ["Ru", "1a", 0, 0, 0], ["As", "2d", "1/3", "2/3", 0.5]], "relaxed_in": "r²SCAN", "starting_structure": "a calculated one from the Alexandria database"}, "values": {"plasma_frequency_eV": 3.28, "rms_fermi_velocity_1e5_m_per_s": 3.33, "resistivity_times_mean_free_path_1e-16_ohm_m2": 16.6, "lowest_plasma_frequency_eV": 2.08, "highest_plasma_frequency_eV": 4.87, "resistivity_times_mean_free_path_along_best_axis_1e-16_ohm_m2": 8.24, "resistivity_times_mean_free_path_along_worst_axis_1e-16_ohm_m2": 33.6}, "ground_state": {"method": "r²SCAN", "program": "dft", "energy_above_hull_meV_per_atom": 86, "magnetic_order": "none"}, "notes_on_the_results": {"notes": ["The plasma frequency is 2.08 eV in the ab plane and 4.87 along c, with a root mean square of 3.28. On their own k-mesh, these sums have 0.72 states per eV and atom at the Fermi level.", "The resistivity times λ is 33.6 × 10⁻¹⁶ Ω m² in the ab plane and 8.24 along c, with a harmonic mean of 16.6."]}, "run_times": {"this_property": ["r²SCAN single point with band energies, 2 runs (9 atoms, 297 k-points): 54 s (bands at 49 k-points) and 66 s (bands at 120 k-points) on 4 vCPUs (Intel Xeon).", "r²SCAN single point with band energies, 5 runs (9 atoms, 297 k-points): from 22 s (bands at 266 k-points) to 49 s (bands at 684 k-points) on 16 vCPUs (AMD EPYC), summing to 2.6 min.", "BoltzTraP2, band interpolation and Boltzmann transport, 4 runs (9 atoms, 7 bands): from 4 s (49 irreducible k-points) to 7 s (684 irreducible k-points) on 4 vCPUs (Intel Xeon), summing to 20 s.", "Together these used 51 vCPU-minutes."]}}